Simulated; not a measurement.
{"formula": "C16H12BrNO", "space_group": "P-1", "property": "band gap under pressure", "method": {"name": "r²SCAN+rVV10, from cells of slightly less and more volume with the shape and atoms relaxed, at 0 K", "program": "dft", "known_error": "In our tests of r²SCAN on nine mostly stiff crystals without moments, the gap's dE/d ln V was on average 1.0 eV from the measured one and its dE/dP 7 meV per GPa, though a soft crystal's error per GPa can be many times that."}, "notes": ["Its molecules, chains or layers are only weakly bound to one another, so the modulus, and any slope per GPa, is rough.", "The remaining notes are on the crystal's structure and ground state.", "In a crystal of molecules, the gap in r²SCAN+rVV10 was typically 35 to 45% narrower than by G₀W₀ in our tests."], "values": {"gap_slope_with_pressure_meV_per_GPa": -118, "gap_slope_with_log_volume_eV": 1.36, "least_direct_gap_slope_with_log_volume_eV": 1.36, "hydrostatic_bulk_modulus_GPa": 11.6}, "structure": {"cell": {"a": 4.43, "b": 9.414, "c": 14.883, "alpha": 88.54, "beta": 84.26, "gamma": 87.63}, "sites": [["C", "2i", 0.0031, 0.2543, 0.0489], ["C", "2i", 0.066, 0.7539, 0.7891], ["C", "2i", 0.0857, 0.7803, 0.4008], ["C", "2i", 0.0923, 0.9582, 0.6744], ["C", "2i", 0.1305, 0.8061, 0.8718], ["C", "2i", 0.1315, 0.3573, 0.2115], ["C", "2i", 0.1334, 0.9627, 0.28], ["C", "2i", 0.1575, 0.1338, 0.5521], ["C", "2i", 0.1739, 0.649, 0.4381], ["C", "2i", 0.198, 0.3661, 0.0488], ["C", "2i", 0.212, 0.8137, 0.7018], ["C", "2i", 0.2273, 0.8286, 0.3168], ["C", "2i", 0.2612, 0.4174, 0.1313], ["C", "2i", 0.3994, 0.5647, 0.3932], ["C", "2i", 0.4568, 0.3875, 0.6898], ["C", "2i", 0.4594, 0.7417, 0.2726], ["H", "2i", 0.0591, 0.6161, 0.5025], ["H", "2i", 0.182, 0.3983, 0.2756], ["H", "2i", 0.184, 0.7417, 0.6468], ["H", "2i", 0.2432, 0.0021, 0.2165], ["H", "2i", 0.2856, 0.8917, 0.8742], ["H", "2i", 0.2961, 0.412, 0.9858], ["H", "2i", 0.2763, 0.4525, 0.7247], ["H", "2i", 0.407, 0.9449, 0.5629], ["H", "2i", 0.4115, 0.505, 0.1335], ["H", "2i", 0.4578, 0.8196, 0.7044], ["H", "2i", 0.4262, 0.2219, 0.7912], ["H", "2i", 0.4645, 0.4621, 0.4218], ["O", "2i", 0.2961, 0.1687, 0.4784], ["N", "2i", 0.2304, 0.0078, 0.594], ["Br", "2i", 0.0894, 0.8148, 0.0637]], "relaxed_in": "r²SCAN+rVV10", "starting_structure": "a measured one from the Crystallography Open Database"}, "ground_state": {"method": "r²SCAN+rVV10", "program": "dft", "energy_above_hull_meV_per_atom": 201, "band_gap_eV": 2.92, "magnetic_order": "none"}, "notes_on_the_results": {"notes": ["With 2% less and more volume (steps of 0.02 in ln V), and the shape and atoms relaxed, the pressure changes by +0.25 and −0.21 GPa, which is a bulk modulus of 11.6 GPa. Each 1% of volume changes a by 1.02%, b by −0.03% and c by 0.03%, and the angles too.", "The r²SCAN+rVV10 gap changes by −27 meV when squeezed and by +27 meV when stretched, so dE/d ln V is 1.36 eV and dE/dP is −117.5 meV per GPa.", "The gap stays direct, so the least direct gap has nearly the same slope."]}, "run_times": {"this_property": ["r²SCAN+rVV10 relaxation in a fixed cell, 11 runs (62 atoms, 64 k-points): from 56 s (1 step) to 3.7 min (10 steps) on 16 vCPUs (Intel Xeon), summing to 22 min.", "r²SCAN+rVV10 single point with band energies, 3 runs (62 atoms, bands at 32 k-points): from 23 s to 29 s (both of those: 20 k-points) on 16 vCPUs (Intel Xeon), summing to 76 s.", "Together these used 6.1 vCPU-hours."]}}